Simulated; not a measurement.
{"formula": "Sr3GaN3", "space_group": "P6_3/m", "property": "point defect", "of": {"defect": "interstitial H"}, "method": {"name": "DD-RSH-CAM supercell at one k-point, with the atoms held where r²SCAN left them after a search in PBEsol, and corrected for its size", "program": "VASP 6.6.1, with our DFT code for the band gap and the permittivities, and pydefect 0.10.1 for the correction", "known_error": "Hydrogen's levels were 0.13 eV from measured ones on average in eight semiconductors."}, "notes": ["Charges from +1 to −1 were calculated, in a supercell of 84 atoms whose images lie 10.8 Å apart. There, at one mean-value k-point, away from Γ, VASP relaxed nine defect structures with PBEsol, and then, with r²SCAN, the best at each charge that the defect held. A relaxation stops, often at its first step in the second functional, once it is predicted to gain under 4 meV more in the first or 8 meV in the second, and that gain is counted. One that runs out of steps may have up to 50 meV left. The size correction (after Kumagai and Oba) uses a static permittivity of 13.7 to 14.3 by axis.", "VASP then ran DD-RSH-CAM on four of the defect's structures and on the perfect cell, with the atoms held. Those are the states that were stable in r²SCAN or might become so, and the hybrid hasn't tested any other charge. The valence-band top is the perfect cell's highest level, moved by r²SCAN's step from its k-point to the true top, and the gap of 1.7 eV is DD-RSH-CAM's by our DFT code. DD-RSH-CAM's share of exact exchange falls from 100% at short range to 16% at long range, which is the inverse of the crystal's electronic permittivity, and is half way between at 0.4 Å.", "Only its likeliest places were calculated, so a lower one may have been missed. Only the nearest neighbours are listed, so longer bonds may be left out.", "A shallow level's depth isn't the hybrid's own, since the model takes its mass and permittivity from the study in r²SCAN."], "caution": "Some of these results are doubtful; see the notes after them.", "values": {"host_band_gap_eV": 1.74, "stable_charges": [1, 0], "transition_levels": [{"charges": "+1/0", "above_valence_band_eV": 1.72, "below_conduction_band_eV": 0.02, "kind": "shallow donor"}]}, "structure": {"cell": {"a": 7.57, "c": 5.408}, "sites": [["Sr", "6h", 0.358, 0.0719, 0.25], ["Ga", "2c", "1/3", "2/3", 0.25], ["N", "6h", 0.0956, 0.693, 0.25]], "relaxed_in": "r²SCAN", "starting_structure": "a measured one from the Crystallography Open Database"}, "ground_state": {"method": "r²SCAN", "program": "our DFT code", "energy_above_hull_meV_per_atom": 0, "magnetic_order": "none"}, "notes_on_the_results": {"notes": ["As the Fermi level rises through the gap, the defect's charge goes from +1 to 0. (+1/0) is shallow: no deeper state of its electron was found, and a hydrogen-like model with a calculated band mass of 0.24 free-electron masses binds it by roughly 0.017 eV. No negative state was found to be stable in the gap (though the crossing (+1/−1) lies only 0.18 eV inside the conduction band).", "Counting from the valence-band top, the study from r²SCAN's energies, in HSE06's gap of 1.4 eV, has (+1/0) shallow, about 0.017 eV from the conduction-band bottom by a hydrogen-like model.", "At a charge of +1, it has 1 N at 1.04 Å.", "These further numbers aren't settled. Another state at a charge of 0 isn't counted, since some of the charge is in a band. If it is counted, then by DD-RSH-CAM's own states, at +1, 0 and −1, (+1/0) lies 0.24 eV inside the conduction band. The energy of so spread an electron depends on the cell. At its one k-point, the perfect crystal's lowest empty level lies 0.68 eV above the conduction-band bottom, and the electron gains up to 0.25 eV by exchange with itself.", "The remaining notes are on the crystal's structure and ground state.", "At its size, the gap in r²SCAN is typically 20 to 40% too narrow, by our tests, and can be under half the real one."]}, "run_times": {"this_property": ["Our DFT code, r²SCAN DFPT permittivity and Born charges with their ground state (14 atoms, 96 k-points, further k-points of its own for the field's response): 57 s on 4 vCPUs (AMD EPYC 9R45).", "Our DFT code, RPA@r²SCAN dielectric matrix at one q-point with its ground state (14 atoms, 2 k-points, 1,120 empty bands, 150 eV screening cutoff): 26 s on 16 vCPUs (AMD EPYC).", "Our DFT code, DD-RSH-CAM single point (14 atoms, 80 k-points): 35 s on 16 vCPUs (AMD EPYC).", "Our DFT code, DD-RSH-CAM's screened stand-in single point with band energies (14 atoms, 80 k-points, bands at 1 k-point): 42 s on 16 vCPUs (AMD EPYC).", "Our DFT code, r²SCAN single point (14 atoms, 45 k-points): 5 s on 4 vCPUs (Intel Xeon 6975P-C).", "Our DFT code, HSE06 single point with band energies (14 atoms, 80 k-points, bands at 1 k-point): 49 s on 16 vCPUs (AMD EPYC).", "Our DFT code, r²SCAN single point with band energies (14 atoms, 96 k-points, bands at 4 k-points): 10 s on 4 vCPUs (AMD EPYC).", "Our DFT code, r²SCAN DFPT Γ-point phonons, permittivity and Born charges with their ground state (14 atoms, 96 k-points, further k-points of its own for the field's response): 2.0 min on 4 vCPUs (AMD EPYC 9R45).", "pydefect, finite-size charge corrections, 14 runs: 2 to 4 s each on 4 vCPUs, summing to 32 s.", "Its runs, timed or not, include those on the perfect crystal, and the semilocal search for the defect's structures."]}}